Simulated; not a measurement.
{"formula": "CuC3H6S3I", "space_group": "P-1", "property": "electric field gradients and quadrupole couplings", "method": {"name": "r²SCAN+rVV10", "program": "dft", "known_error": "In our tests on 74 crystals, 83 quadrupole couplings of various elements lay typically 10% from the measured ones, and within 25% four times in five, though small ones can be far off."}, "notes": ["The gradients are for atoms at rest. Vzz is the tensor's principal value of largest size. A coupling is the size of eQVzz/h, for the isotope's tabulated quadrupole moment Q (Stone, IAEA, INDC(NDS)-0833, 2021). A site's number counts its element's sites in the structure's order.", "Spin–orbit coupling is left out, which can move the gradients at and beside I. In our tests it moved some heavy elements' by next to nothing, and Bi's in Bi₂Se₃ by over half.", "Our tests had no ²H. Where water or a CH₃, NH₃ or NH₄ group turns, a measured coupling is an average, and can be far smaller.", "The remaining notes are on the crystal's structure and ground state.", "r²SCAN binds monovalent Cu in halides too weakly against divalent Cu and the metal, by 0.3 to 0.5 eV for each Cu atom in our tests against measurement. So it makes the real CuCl, CuBr and CuI unstable, and halides with less Cu too stable.", "r²SCAN+rVV10 puts Cu's and Ag's filled d levels too high, so such a compound's gap is typically 0.6 to 1.1 eV too narrow, and can close."], "caution": "Some of these results are doubtful; see the notes after them.", "values": {"sites": {"Cu": {"Vzz_1e21_V_per_m2": -3.25, "asymmetry": 0.07, "Vzz_axis": "towards a neighbouring S", "isotope": "63Cu", "quadrupole_coupling_size_MHz": 17.3, "highest_NQR_line_MHz": 8.65}, "C1": {"Vzz_1e21_V_per_m2": 1.86, "asymmetry": 0.62}, "C2": {"Vzz_1e21_V_per_m2": 2.66, "asymmetry": 0.08}, "C3": {"Vzz_1e21_V_per_m2": 3.13, "asymmetry": 0.08}, "H1": {"Vzz_1e21_V_per_m2": 2.79, "asymmetry": 0.03, "isotope": "2H", "quadrupole_coupling_size_MHz": 0.193, "highest_NQR_line_MHz": 0.146}, "H2": {"Vzz_1e21_V_per_m2": 2.77, "asymmetry": 0.04, "isotope": "2H", "quadrupole_coupling_size_MHz": 0.191, "highest_NQR_line_MHz": 0.145}, "H3": {"Vzz_1e21_V_per_m2": 2.71, "asymmetry": 0.04, "isotope": "2H", "quadrupole_coupling_size_MHz": 0.187, "highest_NQR_line_MHz": 0.142}, "H4": {"Vzz_1e21_V_per_m2": 2.75, "asymmetry": 0.02, "isotope": "2H", "quadrupole_coupling_size_MHz": 0.19, "highest_NQR_line_MHz": 0.144}, "H5": {"Vzz_1e21_V_per_m2": 2.75, "asymmetry": 0.05, "isotope": "2H", "quadrupole_coupling_size_MHz": 0.19, "highest_NQR_line_MHz": 0.145}, "H6": {"Vzz_1e21_V_per_m2": 2.75, "asymmetry": 0.04, "isotope": "2H", "quadrupole_coupling_size_MHz": 0.19, "highest_NQR_line_MHz": 0.144}, "S1": {"Vzz_1e21_V_per_m2": -19.6, "asymmetry": 0.99, "isotope": "33S", "quadrupole_coupling_size_MHz": 32.9, "highest_NQR_line_MHz": 18.9}, "S2": {"Vzz_1e21_V_per_m2": 18.6, "asymmetry": 0.93, "isotope": "33S", "quadrupole_coupling_size_MHz": 31.2, "highest_NQR_line_MHz": 17.7}, "S3": {"Vzz_1e21_V_per_m2": 16.7, "asymmetry": 0.85, "isotope": "33S", "quadrupole_coupling_size_MHz": 28.0, "highest_NQR_line_MHz": 15.6}, "I": {"Vzz_1e21_V_per_m2": -22.7, "asymmetry": 0.68, "isotope": "127I", "quadrupole_coupling_size_MHz": 378, "highest_NQR_line_MHz": 105}}}, "structure": {"cell": {"a": 4.09, "b": 9.828, "c": 10.768, "alpha": 79.69, "beta": 77.7, "gamma": 77.94}, "sites": [["Cu", "2i", 0.234, 0.0608, 0.0812], ["C", "2i", 0.1052, 0.3051, 0.2614], ["C", "2i", 0.1448, 0.7538, 0.4768], ["C", "2i", 0.3496, 0.5516, 0.1715], ["H", "2i", 0.084, 0.2674, 0.5471], ["H", "2i", 0.1804, 0.5864, 0.1019], ["H", "2i", 0.2413, 0.836, 0.4046], ["H", "2i", 0.3395, 0.659, 0.4799], ["H", "2i", 0.4065, 0.6429, 0.2018], ["H", "2i", 0.417, 0.514, 0.8697], ["S", "2i", 0.0522, 0.8246, 0.6263], ["S", "2i", 0.1461, 0.4557, 0.3149], ["S", "2i", 0.2104, 0.2803, 0.1077], ["I", "2i", 0.2434, 0.0923, 0.8272]], "relaxed_in": "r²SCAN+rVV10", "starting_structure": "a measured one from the Crystallography Open Database"}, "ground_state": {"method": "r²SCAN+rVV10", "program": "dft", "energy_above_hull_meV_per_atom": 90, "magnetic_order": "none"}, "notes_on_the_results": {"notes": ["By Löwdin's projections, Cu's d orbitals hold 9.84 electrons, and dxy + dx²−y² − (dxz + dyz)/2 − dz² is +0.03, with z along the axis of Vzz. These counts move charge from anions to cations, so they compare only between sites with like neighbours, and to about 0.03 electron. A positive imbalance makes Vzz more positive, but uneven p orbitals, which aren't counted, often outweigh it.", "Where the asymmetry is near 1, Vzz's sign and axis say little.", "The remaining notes are on the crystal's structure and ground state.", "Its volume ends 6% smaller than in the measured structure from which it began. The calculation leaves out thermal and zero-point expansion."]}, "run_times": {"this_property": ["r²SCAN+rVV10 single point with electric field gradients (28 atoms, 108 k-points): 19 s on 16 vCPUs (AMD EPYC).", "r²SCAN+rVV10 single point (28 atoms, 108 k-points): 24 s on 16 vCPUs (AMD EPYC).", "Together these used 11 vCPU-minutes."]}}